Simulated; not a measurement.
{"material": "amorphous SiO₂/largely crystalline HfO₂ with an oxide layer of Mg, at 3.6×10¹⁴ cations/cm²", "family": "thinner and thicker dipole layers between amorphous silica and largely crystalline hafnia", "design": {"dopant": "Mg", "codopant": null, "share": 50, "cations": 4}, "added_cations_1e14_per_cm2": {"Mg": 3.63}, "method": "Learned potentials made this structure. NEP89 quenched the two films, and PET-MAD relaxed them, and then, with every mass set to 25 u, melted the middle of the stack at 5000 K, held it at 3200 K for 4.5 ps, cooled it to 1400 K in 9 ps and then to 100 K, and relaxed it. r²SCAN at 500 eV (PAW, Γ point, dipole correction) then relaxed it for up to 12 steps, towards 0.12 eV/Å. Atoms tagged 0 stayed where the potentials put them, and those tagged 2 moved as one body. The undoped stacks' and crystalline oxides' values were calculated beforehand in the DFT code, with the same PAW files. A threshold shift is the vacuum step of a blank, which is the same stack with a layer of HfO₂, less this stack's. The blank's layer has as many cations as this one. What HSE06 adds to the blank is taken from a blank with eight. No cell was tested for whether bonds still join the silica to the hafnia.", "check_against_measurements": "At this dose the method failed its check. With La, Al and Y, mean shifts from the blank were 0.165 V off, where predicting no shift gives 0.166, though the three came out in the measured order. From the stack with no layer, which wasn't the check's zero, they were 0.05 V off. The measured values were interpolated or scaled from other doses, and the other elements and quantities are unchecked at this one. Measured with Mg alone, in other stacks: −0.2 V (Ritzenthaler et al., ICICDT 2015) and −0.5 V (Sato et al., VLSI Symposium 2008), both at unknown doses.", "limits": "There is no silicon channel, gate metal or fixed charge, and the layer was put at the interface by hand. The potentials have no explicit long-range electrostatics. PET-MAD's energies favour large dipoles more than r²SCAN's do, so it probably exaggerates differences between layers. The slab's free faces can set its gap. The melt's height is fixed by an assumed volume for each oxide, which the added thickness mostly repeats.", "note": "This is one small glass. Its step scatters from glass to glass by 0.6 to 1.2 V, depending on the layer, so only the mean of many is a prediction. A state's shares are as the DFT code divides it among the atoms, and another division would give other shares.", "zero_of_the_shifts": "The blank only adds HfO₂ to HfO₂, which should shift nothing, yet its vacuum step lies 0.21 ± 0.05 V from that of the stack with no layer, for an unknown cause. So the zero of these shifts is unsure by about that much, and those from the blank were mostly more negative than the measured ones.", "threshold_shift_of_all_cells_V": {"mean": -0.235, "standard_error": 0.078, "cells": 127, "mean_from_the_stack_with_no_layer": -0.021}, "r2SCAN": {"vacuum_step_hafnia_less_silica_eV": -1.722, "slab_gap_eV": 4.328, "highest_filled_state_shares": {"Si": 0.04, "O": 0.94, "Hf": 0.0, "Mg": 0.01}, "lowest_empty_state_shares": {"Si": 0.0, "O": 0.39, "Hf": 0.61, "Mg": 0.0}, "threshold_shift_V": 0.384, "largest_force_left_eV_per_angstrom": 0.069, "dopants": {"Mg": {"effective_coordination_number": 4.11, "oxygen_bond_angstrom": 2.056, "share_of_its_oxygens_on_Si": 0.27, "share_of_its_oxygens_on_Hf": 0.87}}, "Si_O_Si_bridges": 42, "oxygens_on_one_Si": 12, "O_O_bonds": 0}, "structure_from_the_learned_potentials": {"cell_angstrom": [10.5, 10.5, 27.0], "elements": "Si O O O O Si Si O O O Si O Si O O Si Si O Si Si O O O O O O O Si O O Si O O O O O O O Si O Si Si O O Si O Si O O O O Si O O O O Si O O O Si O O Si O O Si O O Si Si Si O O O O Hf O O Hf Hf O O O O O Hf O O O O O Hf O O O Hf O O O O O O Hf O O Hf Hf Hf O O O O O Hf O O Hf Hf Hf O O Hf O O Hf O O O O Hf Hf O O Hf O Hf O Hf Hf O Hf Hf O Mg Mg O Mg O Mg O O", "tags": "11111010010010001101010101001101001111001001101010010010000111100101101111211121121112111212112221221111212212122111111222222121212211222212222211111111", "positions_angstrom": [[0.112, 4.45, 17.045], [8.321, 8.109, 9.987], [1.371, 9.68, 12.159], [1.377, 7.116, 12.142], [3.931, 5.432, 14.694], [1.683, 9.349, 5.773], [9.159, 6.896, 9.397], [3.358, 4.165, 8.369], [4.925, 0.256, 5.531], [9.76, 10.107, 10.651], [9.61, 0.079, 5.958], [5.833, 0.377, 7.998], [4.85, 1.58, 10.887], [0.012, 7.313, 8.65], [5.95, 8.423, 5.202], [5.747, 9.278, 8.268], [7.813, 2.476, 9.883], [4.636, 2.186, 12.448], [7.364, 8.308, 6.046], [7.181, 4.704, 13.667], [2.105, 6.207, 7.617], [10.191, 3.803, 11.875], [8.967, 1.576, 5.78], [8.023, 4.054, 10.232], [4.511, 8.769, 7.322], [5.607, 8.769, 9.783], [7.072, 8.589, 7.629], [4.584, 9.181, 5.728], [8.753, 1.829, 11.07], [4.815, 0.026, 11.353], [1.116, 0.447, 8.078], [7.696, 3.366, 14.525], [8.209, 4.13, 6.47], [3.106, 8.949, 5.05], [8.263, 5.269, 12.65], [0.532, 8.752, 14.394], [6.283, 2.048, 10.234], [6.911, 5.784, 14.854], [8.014, 2.541, 6.702], [8.266, 6.064, 8.37], [8.677, 9.06, 11.232], [0.682, 6.831, 7.245], [0.907, 7.991, 6.167], [0.918, 1.582, 11.232], [5.706, 9.14, 11.397], [1.533, 2.036, 8.063], [10.1, 2.199, 11.96], [8.243, 2.182, 8.274], [1.389, 5.166, 9.929], [2.145, 10.183, 7.085], [6.48, 2.259, 6.294], [0.801, 0.003, 10.893], [10.131, 0.107, 7.515], [10.202, 5.732, 6.589], [8.811, 8.301, 16.214], [7.892, 6.78, 5.876], [8.597, 5.654, 6.82], [3.987, 2.076, 7.103], [8.492, 9.428, 5.638], [9.622, 6.044, 10.662], [2.079, 5.997, 11.187], [3.336, 6.444, 10.127], [10.146, 1.602, 13.466], [5.31, 1.259, 6.735], [0.48, 10.253, 5.079], [3.697, 1.997, 9.772], [3.064, 2.584, 8.302], [1.512, 10.274, 9.485], [5.313, 8.082, 12.52], [2.675, 5.5, 8.936], [0.582, 8.387, 12.834], [9.003, 4.754, 11.33], [1.553, 4.942, 16.413], [3.505, 2.653, 17.684], [1.928, 9.32, 20.136], [7.299, 0.139, 18.189], [7.167, 9.536, 16.43], [2.057, 8.151, 16.315], [8.927, 9.32, 20.134], [5.124, 1.241, 14.464], [3.586, 9.515, 16.531], [3.679, 8.994, 21.949], [3.673, 10.445, 14.563], [3.686, 0.162, 18.262], [0.084, 0.165, 18.272], [1.924, 1.348, 19.934], [1.983, 6.803, 17.837], [10.486, 2.858, 17.33], [5.352, 0.292, 16.44], [5.428, 4.069, 20.135], [7.317, 5.473, 18.236], [8.928, 4.072, 20.138], [5.406, 6.9, 17.842], [9.513, 8.301, 12.398], [3.677, 1.301, 21.889], [0.177, 6.554, 21.899], [3.679, 10.433, 20.418], [0.154, 7.873, 17.905], [7.178, 6.552, 21.894], [1.929, 4.072, 20.133], [0.188, 5.406, 18.376], [7.306, 2.664, 17.646], [8.996, 0.391, 16.106], [5.264, 1.7, 17.822], [0.18, 3.742, 21.948], [7.095, 8.014, 17.96], [5.427, 7.848, 21.525], [0.177, 10.435, 20.419], [7.11, 4.29, 16.437], [7.176, 3.742, 21.95], [3.088, 2.763, 14.642], [0.177, 8.996, 21.948], [8.925, 1.348, 19.938], [3.461, 5.414, 18.221], [3.91, 4.048, 13.252], [5.356, 5.18, 16.806], [9.203, 5.099, 16.461], [9.008, 1.415, 17.85], [8.842, 6.888, 17.779], [8.927, 7.848, 21.525], [8.929, 6.6, 19.94], [3.679, 6.552, 21.897], [5.427, 2.597, 21.524], [5.425, 1.347, 19.938], [0.177, 1.302, 21.891], [3.603, 4.205, 16.354], [7.176, 8.994, 21.949], [5.383, 8.216, 15.994], [5.425, 6.595, 19.941], [1.727, 0.256, 16.229], [8.928, 2.597, 21.524], [1.927, 7.849, 21.528], [5.804, 4.529, 12.866], [6.867, 0.321, 14.493], [0.178, 5.187, 20.425], [5.429, 9.319, 20.132], [3.679, 5.186, 20.423], [7.178, 1.301, 21.895], [0.236, 9.256, 16.336], [7.178, 5.184, 20.423], [1.926, 6.6, 19.944], [1.928, 2.597, 21.52], [7.179, 10.435, 20.421], [3.678, 3.743, 21.948], [1.892, 1.36, 17.932], [8.483, 1.441, 14.447], [3.735, 7.978, 18.071], [1.919, 1.017, 14.386], [2.588, 4.837, 12.157], [5.324, 7.022, 14.209], [7.265, 9.666, 11.681], [5.39, 2.848, 15.879]]}, "structure_after_r2SCAN": {"cell_angstrom": [10.5, 10.5, 27.0], "elements": "Si O O O O Si Si O O O Si O Si O O Si Si O Si Si O O O O O O O Si O O Si O O O O O O O Si O Si Si O O Si O Si O O O O Si O O O O Si O O O Si O O Si O O Si O O Si Si Si O O O O Hf O O Hf Hf O O O O O Hf O O O O O Hf O O O Hf O O O O O O Hf O O Hf Hf Hf O O O O O Hf O O Hf Hf Hf O O Hf O O Hf O O O O Hf Hf O O Hf O Hf O Hf Hf O Hf Hf O Mg Mg O Mg O Mg O O", "tags": "11111010010010001101010101001101001111001001101010010010000111100101101111211121121112111212112221221111212212122111111222222121212211222212222211111111", "positions_angstrom": [[-0.252, 4.535, 16.79], [8.272, 8.157, 9.876], [1.219, 9.736, 12.133], [1.266, 7.17, 12.054], [3.651, 5.49, 14.509], [1.683, 9.349, 5.773], [9.14, 6.927, 9.374], [3.358, 4.165, 8.369], [4.925, 0.256, 5.531], [9.664, 10.188, 10.568], [9.61, 0.079, 5.958], [5.833, 0.377, 7.998], [4.797, 1.611, 10.838], [0.012, 7.313, 8.65], [5.95, 8.423, 5.202], [5.747, 9.278, 8.268], [7.752, 2.503, 9.847], [4.519, 2.252, 12.356], [7.364, 8.308, 6.046], [6.904, 4.775, 13.472], [2.105, 6.207, 7.617], [10.038, 3.861, 11.905], [8.967, 1.576, 5.78], [7.956, 4.081, 10.169], [4.511, 8.769, 7.322], [5.55, 8.772, 9.768], [7.072, 8.589, 7.629], [4.584, 9.181, 5.728], [8.635, 1.869, 11.083], [4.761, 0.072, 11.324], [1.116, 0.447, 8.078], [7.382, 3.41, 14.301], [8.209, 4.13, 6.47], [3.106, 8.949, 5.05], [8.045, 5.362, 12.535], [0.252, 8.782, 14.274], [6.218, 2.086, 10.184], [6.593, 5.82, 14.685], [8.014, 2.541, 6.702], [8.266, 6.064, 8.37], [8.586, 9.116, 11.115], [0.682, 6.831, 7.245], [0.907, 7.991, 6.167], [0.806, 1.647, 11.211], [5.634, 9.182, 11.359], [1.533, 2.036, 8.063], [9.985, 2.259, 11.94], [8.243, 2.182, 8.274], [1.302, 5.176, 9.823], [2.145, 10.183, 7.085], [6.48, 2.259, 6.294], [0.7, 0.065, 10.858], [10.131, 0.107, 7.515], [10.202, 5.732, 6.589], [8.471, 8.374, 15.989], [7.892, 6.78, 5.876], [8.597, 5.654, 6.82], [3.987, 2.076, 7.103], [8.492, 9.428, 5.638], [9.568, 6.08, 10.656], [1.907, 6.002, 11.12], [3.265, 6.412, 10.178], [10.004, 1.632, 13.435], [5.31, 1.259, 6.735], [0.48, 10.253, 5.079], [3.635, 1.993, 9.758], [3.064, 2.584, 8.302], [1.484, 10.296, 9.5], [5.204, 8.14, 12.464], [2.675, 5.5, 8.936], [0.429, 8.412, 12.737], [8.879, 4.809, 11.293], [1.197, 4.997, 16.168], [3.178, 2.72, 17.46], [1.561, 9.411, 19.9], [6.945, 0.218, 17.96], [6.832, 9.608, 16.2], [1.711, 8.238, 16.141], [8.56, 9.411, 19.898], [4.821, 1.271, 14.281], [3.235, 9.586, 16.318], [3.312, 9.085, 21.713], [3.336, 10.518, 14.37], [3.326, 0.238, 18.036], [-0.27, 0.254, 18.051], [1.557, 1.439, 19.698], [1.623, 6.885, 17.625], [10.094, 2.948, 17.083], [5.017, 0.344, 16.236], [5.06, 4.16, 19.898], [6.972, 5.556, 18.007], [8.561, 4.163, 19.902], [5.056, 6.982, 17.609], [9.387, 8.303, 12.248], [3.31, 1.392, 21.653], [-0.19, 6.644, 21.663], [3.312, 10.524, 20.182], [-0.206, 7.957, 17.708], [6.811, 6.643, 21.658], [1.562, 4.163, 19.897], [-0.173, 5.48, 18.132], [6.952, 2.737, 17.464], [8.655, 0.458, 15.898], [4.944, 1.764, 17.599], [-0.187, 3.833, 21.712], [6.749, 8.089, 17.733], [5.06, 7.939, 21.288], [-0.19, 10.526, 20.183], [6.754, 4.345, 16.234], [6.809, 3.834, 21.714], [2.798, 2.825, 14.453], [-0.19, 9.087, 21.712], [8.558, 1.44, 19.702], [3.084, 5.49, 17.993], [3.681, 4.093, 13.104], [5.006, 5.219, 16.641], [8.848, 5.185, 16.214], [8.654, 1.501, 17.623], [8.49, 6.964, 17.543], [8.56, 7.94, 21.289], [8.562, 6.691, 19.704], [3.312, 6.643, 21.66], [5.06, 2.688, 21.288], [5.058, 1.438, 19.702], [-0.19, 1.393, 21.655], [3.244, 4.275, 16.16], [6.809, 9.084, 21.713], [5.034, 8.263, 15.791], [5.058, 6.686, 19.705], [1.386, 0.335, 16.03], [8.561, 2.688, 21.288], [1.56, 7.94, 21.292], [5.541, 4.667, 12.636], [6.566, 0.353, 14.302], [-0.189, 5.278, 20.189], [5.062, 9.41, 19.896], [3.312, 5.277, 20.187], [6.811, 1.392, 21.659], [-0.118, 9.346, 16.166], [6.811, 5.275, 20.187], [1.559, 6.691, 19.708], [1.561, 2.688, 21.284], [6.812, 10.526, 20.185], [3.31, 3.834, 21.712], [1.564, 1.428, 17.712], [8.189, 1.494, 14.223], [3.387, 8.048, 17.868], [1.578, 1.128, 14.216], [2.262, 4.798, 12.101], [5.044, 7.046, 14.069], [7.19, 9.718, 11.6], [5.084, 2.908, 15.666]]}, "run_times": ["melt and quench of 2 cells with the learned potential PET-MAD, 64 runs (152 atoms): 2,771 to 5,399 s each on 4 vCPUs (AMD EPYC, Intel Xeon).", "r²SCAN relaxation, 128 runs (152 atoms): 72 to 537 s each on 16 vCPUs (AMD EPYC, Intel Xeon).", "HSE06 single point, 4 runs (152 atoms): 340 to 747 s each on 16 vCPUs (AMD EPYC, Intel Xeon)."]}